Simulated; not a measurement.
{"formula": "La2Y4Ge3O2", "space_group": "I4/mmm", "property": "electric field gradients and quadrupole couplings", "method": {"name": "r²SCAN", "program": "dft", "known_error": "In our tests on 74 crystals, none a known magnet or with a U, 83 quadrupole couplings lay typically 10% from the measured ones, but small ones can be far off, and in four salts with nearly degenerate d orbitals Fe's Mössbauer splittings were mostly 1.6 to 3 times too large."}, "notes": ["The gradients are for atoms at rest. Vzz is the tensor's principal value of largest size. A coupling is the size of eQVzz/h, for the isotope's tabulated quadrupole moment Q (Stone, IAEA, INDC(NDS)-0833, 2021). A site's number counts its element's sites in the structure's order.", "The gradients are those of the magnetic state, whose order, uneven filling of the orbitals or slight distortion can give a site a gradient or an asymmetry that the structure's symmetry forbids. Where it makes a site's atoms differ, the largest is given. An NQR line leaves out the hyperfine field of that order, which would split it.", "The remaining notes are on the crystal's structure and ground state.", "r²SCAN can give a metal moments that are too large, or that the real one lacks, and can choose the wrong order."], "caution": "Some of these results are doubtful; see the notes after them.", "values": {"sites": {"La": {"Vzz_1e21_V_per_m2": -4.08, "asymmetry": 0.0, "Vzz_axis": "along c (towards a neighbouring O)", "isotope": "139La", "quadrupole_coupling_size_MHz": 20.3, "highest_NQR_line_MHz": 4.36}, "Y": {"Vzz_1e21_V_per_m2": -6.53, "asymmetry": 0.04}, "Ge1": {"Vzz_1e21_V_per_m2": -0.23, "asymmetry": 0.0, "isotope": "73Ge", "quadrupole_coupling_size_MHz": 1.09, "highest_NQR_line_MHz": 0.182}, "Ge2": {"Vzz_1e21_V_per_m2": -1.39, "asymmetry": 0.0, "isotope": "73Ge", "quadrupole_coupling_size_MHz": 6.6, "highest_NQR_line_MHz": 1.1}, "O": {"Vzz_1e21_V_per_m2": 0.72, "asymmetry": 0.0, "isotope": "17O", "quadrupole_coupling_size_MHz": 0.443, "highest_NQR_line_MHz": 0.133}}}, "structure": {"cell": {"a": 4.583, "c": 24.435}, "sites": [["La", "4e", 0, 0, 0.3016], ["Y", "8g", 0, 0.5, 0.0792], ["Ge", "2a", 0, 0, 0], ["Ge", "4e", 0, 0, 0.1675], ["O", "4e", 0, 0, 0.4103]], "relaxed_in": "r²SCAN", "starting_structure": "a calculated one from the Alexandria database"}, "ground_state": {"method": "r²SCAN", "program": "dft", "energy_above_hull_meV_per_atom": 34, "magnetic_order": "ferromagnetic", "kind_of_order_is_decided_in_this_method": false}, "notes_on_the_results": {"notes": ["At Y, Ge1, Ge2 and O, a coarser mesh of k-points may change the gradient by up to a quarter, or by 0.04 × 10²¹ V/m² where it is small."]}, "run_times": {"this_property": ["r²SCAN single point with electric field gradients, 2 runs (11 atoms, spin-polarised): 29 s (400 k-points) and 41 s (800 k-points) on 16 vCPUs (AMD EPYC)."]}}